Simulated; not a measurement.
{"formula": "Sc", "space_group": "R-3m", "property": "a calculation that gave no result", "of": {"calculation": "magnetocrystalline anisotropy", "settings": {"functional": "r2SCAN", "self-consistent": false}}, "method": {"name": "magnetocrystalline anisotropy, for the crystal as relaxed in r²SCAN", "program": "dft"}, "notes": ["The remaining notes are on the crystal's structure and ground state.", "r²SCAN can give a metal moments that are too large, or that the real one lacks, and can choose the wrong order."], "caution": "The crystal's structure or ground state is in some doubt; see the notes after the results.", "structure": {"cell": {"a": 3.279, "c": 24.117}, "sites": [["Sc", "3a", 0, 0, 0], ["Sc", "6c", 0, 0, 0.2224]], "relaxed_in": "r²SCAN", "starting_structure": "a calculated one from the Open Quantum Materials Database"}, "ground_state": {"method": "r²SCAN", "program": "dft", "energy_above_hull_meV_per_atom": 21, "magnetic_order": "antiferromagnetic"}, "notes_on_the_results": {"notes": ["The anisotropy is not settled, since the spins' response to spin–orbit coupling could not be solved.", "The remaining notes are on the crystal's structure and ground state.", "Another structure of this formula, a measured one (COD 9011704) in space group P6_3/mmc, lies 21 meV per atom below the crystal.", "In its magnetic order, a distortion shifts atoms by up to 0.01 Å, which is averaged out in the structure that is given."]}, "run_times": {"this_calculation": ["r²SCAN single point with force-theorem magnetic anisotropy, stopped by an error (12 atoms, 121 k-points, spin-polarised): 66 s on 16 vCPUs (Intel Xeon)."]}}